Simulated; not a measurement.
{"formula": "FeIrO5", "space_group": "P-1", "property": "magnetic ground state among collinear orders", "method": {"name": "r²SCAN+U (U = 2.5 eV on Fe)", "program": "The DFT code, and the DFT code for spin–orbit coupling, in r²SCAN's locally collinear form", "known_error": "On oxides and halides with a U in our tests, it told rightly whether a magnet has a net moment or is an antiferromagnet in 158 of 184, missed measured ordered moments by 0.3 μB on average, and gave an order to 10 of 11 that really have none. Its competing phases and elements may have used any of our builds. Put on one zero, their energies agreed within 0.13 meV per atom in nine of ten, but about one magnetic run in fifty ended in another state."}, "notes": ["The moments are spins alone, and a site's is that within a sphere whose radius is about 0.4 of its atom's shortest bond. That holds only a third to three quarters of a 4d or 5d ion's spin.", "A label such as Ir2 counts that element's sites, in the structure's order.", "The values with spin–orbit coupling rest on a further run, with no atom moved and the spins started along c. All the others leave it out.", "Moments that are too large can reverse the polarisation's sign, as they do in iron.", "The magnetic orders were compared without spin–orbit coupling, which is strong on Ir, and can change which is lowest."], "caution": "Some of these results are doubtful; see the notes after them.", "structure": {"cell": {"a": 5.017, "b": 5.163, "c": 6.961, "alpha": 108.87, "beta": 96.81, "gamma": 106.89}, "sites": [["Fe", "2i", 0.4787, 0.263, 0.776], ["Ir", "1a", 0, 0, 0], ["Ir", "1g", 0, 0.5, 0.5], ["O", "2i", 0.1533, 0.8574, 0.7546], ["O", "2i", 0.1539, 0.3061, 0.6312], ["O", "2i", 0.2227, 0.875, 0.1462], ["O", "2i", 0.3264, 0.3284, 0.0389], ["O", "2i", 0.3467, 0.661, 0.4403]], "relaxed_in": "r²SCAN+U (U = 2.5 eV on Fe)", "starting_structure": "a calculated one from the Alexandria database"}, "values": {"magnetic_order": "ferrimagnetic", "kind_of_order_is_decided_in_this_method": true, "net_moment_μB_per_formula_unit": 3.6, "magnetisation_T": 0.53, "site_moments_μB": {"Fe": 3.78, "Ir2": -0.39, "Ir1": -0.25, "O1": 0.11, "O4": 0.11, "O5": -0.09, "O2": -0.05, "O3": -0.08}, "spin_polarisation_at_fermi_level_percent": -10, "with_spin_orbit": {"sizes_of_spin_moments_μB": {"Fe": 3.79, "Ir": {"from": 0.23, "to": 0.38}}, "net_spin_moment_μB_per_formula_unit": 3.65}, "without_it_on_the_same_k_points": {"sizes_of_spin_moments_μB": {"Fe": 3.78, "Ir": {"from": 0.25, "to": 0.4}}, "net_spin_moment_μB_per_formula_unit": 3.59}, "list_of_orders": [{"order": "parallel spins on Fe with Ir2 opposed", "energy_meV_per_magnetic_atom": 0}, {"order": "spins opposed in none of the Fe–Fe pairs at 3.22 Å, all at 4.77 Å and all at 5.02 Å (0.1 μB on Ir)", "energy_meV_per_magnetic_atom": 23}, {"order": "spins opposed in all of the Fe–Fe pairs at 3.22 Å, none at 4.77 Å and none at 5.02 Å (0.4 μB on only half of the Ir)", "energy_meV_per_magnetic_atom": 50}, {"order": "spins opposed in all of the Fe–Fe pairs at 3.22 Å, all at 4.77 Å and all at 5.02 Å (0.1 μB on Ir)", "energy_meV_per_magnetic_atom": 57}]}, "ground_state": {"method": "r²SCAN+U", "program": "The DFT code, and the DFT code for spin–orbit coupling, in r²SCAN's locally collinear form", "energy_above_hull_meV_per_atom": 175}, "notes_on_the_results": {"notes": ["By their coarse meshes of k-points, the list's energies can be several meV off.", "The polarisation is averaged over about 0.1 eV, and is negative since it favours the minority spin.", "The crystal's relaxation moved far from the starting structure.", "The crystal's relaxation began in space group C2/c with 14 atoms in the primitive cell, and didn't keep that symmetry.", "The pairs that O bridges at over 140° are Fe–O–Ir at 3.59 to 3.69 Å (141 to 161°), all opposed.", "This is the lowest state found from 18 collinear starts. The list's distances and energies, per Fe, are from rougher runs with fewer k-points, on the structure relaxed from parallel spins. With the two compared states relaxed and with the full k-points, the best other state whose large spins aren't parallel (spins opposed in all of the pairs at 3.22 Å, none at 4.77 Å and none at 5.02 Å) lies 23 meV per Fe higher. The list leaves out further states, from +94 up.", "The electrons with a U may settle in several states, and this is the lowest that a search found in this cell.", "It isn't a half-metal: the majority spin has a gap of 0.09 eV, but the Fermi level lies 0.33 eV below it.", "The crystal comes out as a metal with its U, which suits insulators: a U favours moments, and an order of charges or orbitals that would open a gap can be missed.", "That build's U acts on slightly different orbitals, and its runs started from the ground state's moments, but not from its filling of the orbitals. The spins' common axis was held where it started, and another may be lower in energy. Of the runs with and without the coupling, the DFT code warned, as it usually does for a metal with a U, that a state with another order of spins, orbitals or charges may be lower and have a gap.", "With spin–orbit coupling, Ir's spin density can point many ways within each atom, and r²SCAN has no unique form for that. The run with it takes the locally collinear form, which follows the spin's direction at each point. The gap and Ir's spin can depend strongly on that choice, and on the code. The projected form, which is the DFT code's default and takes only the spin along one axis, tends to give narrower gaps, and the multicollinear form wider ones. None is known to be the most accurate.", "The integral of the spin density's size, whatever its direction, is 5.32 μB per formula unit with the coupling and 5.36 without it."]}}